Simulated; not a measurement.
{"formula": "C8H10Br2CdN6O2", "space_group": "P-1", "property": "orbital make-up of the electronic states", "method": {"name": "r²SCAN+rVV10, with Löwdin's projections of the states", "program": "our DFT code", "known_error": "In our tests on 61 crystals, our DFT code and VASP agreed within 0.05 eV on a centre and 1 point on a share nine times in ten, but another choice of orbitals often changes a share by 10 to 60% of itself, and typically moves a centre by 0.1 eV, or by 0.3 for an early metal's d and 0.7 for a metal's p."}, "notes": ["Our DFT code projects the states on free atoms' orbitals, made orthogonal by Löwdin's method, and our own script averages over energy, so counts and shares are approximate.", "A shell's centre is the mean energy of the middle 80% of its filled states, over all its element's atoms, and its marks are the means around their 10% and 90% points. Its count includes its share of the bonds, so a formally empty shell has one too.", "In our tests against measurement (in arXiv:1505.05245 and arXiv:2007.11150), r²SCAN put the d states of Zn and Cd 1.6 to 3.2 eV too high.", "Energies are from the valence-band top, and states are counted down to −12 eV, or −17 for Cd 4d. A shell may have gaps between its marks, so its centre is a mean and needn't be a level. Weight in a distant band can pull a mark far out, and the centre too.", "The shares of the highest filled and the lowest empty state are means over any states that are degenerate with them. Those within 0.3 eV can differ, since a flatter band nearby can outweigh that state.", "The rest of the states lies in shells that aren't named, such as most elements' outer s, or in no orbital, as between the atoms. Most metals' empty p shells aren't projected on, so their neighbours' counts and shares take in part of that weight.", "These states are calculated without spin–orbit coupling, which would split Br 4p.", "The remaining notes are on the crystal's structure and ground state.", "In a crystal of molecules, the gap in r²SCAN+rVV10 was typically 35 to 45% narrower than by G₀W₀ in our tests."], "caution": "Some of these results are doubtful; see the notes after them.", "structure": {"cell": {"a": 7.096, "b": 7.842, "c": 12.212, "alpha": 87.68, "beta": 73.87, "gamma": 87.82}, "sites": [["Cd", "2i", 0.1215, 0.3598, 0.2494], ["C", "2i", 0.0094, 0.1987, 0.9112], ["C", "2i", 0.0292, 0.7248, 0.9809], ["C", "2i", 0.0763, 0.0235, 0.3607], ["C", "2i", 0.1763, 0.1018, 0.8768], ["C", "2i", 0.2648, 0.1582, 0.0453], ["C", "2i", 0.2948, 0.8113, 0.407], ["C", "2i", 0.3936, 0.0971, 0.3622], ["C", "2i", 0.4381, 0.9263, 0.392], ["O", "2i", 0.0826, 0.9393, 0.6598], ["O", "2i", 0.3817, 0.139, 0.1046], ["N", "2i", 0.0987, 0.2558, 0.0822], ["N", "2i", 0.1172, 0.8594, 0.3933], ["N", "2i", 0.1936, 0.6337, 0.9395], ["N", "2i", 0.2146, 0.1422, 0.3512], ["N", "2i", 0.3003, 0.0807, 0.9427], ["N", "2i", 0.4715, 0.7843, 0.6556], ["H", "2i", 0.0147, 0.7696, 0.3966], ["H", "2i", 0.0919, 0.783, 0.1402], ["H", "2i", 0.2151, 0.0366, 0.7969], ["H", "2i", 0.2226, 0.5778, 0.8634], ["H", "2i", 0.294, 0.6165, 0.9842], ["H", "2i", 0.3126, 0.6787, 0.4309], ["H", "2i", 0.3372, 0.8136, 0.6451], ["H", "2i", 0.4249, 0.0019, 0.9196], ["H", "2i", 0.4183, 0.1102, 0.5992], ["H", "2i", 0.4982, 0.3375, 0.3228], ["Br", "2i", 0.1807, 0.461, 0.6335], ["Br", "2i", 0.3995, 0.5812, 0.1769]], "relaxed_in": "r²SCAN+rVV10", "starting_structure": "a measured one from the Crystallography Open Database"}, "values": {"filled_shells": {"Cd 4d": {"electrons_per_atom": 10.0, "centre_eV": -6.88, "lower_mark_eV": -7.1, "upper_mark_eV": -5.9}, "C 2p": {"electrons_per_atom": 2.4, "centre_eV": -5.76, "lower_mark_eV": -10.3, "upper_mark_eV": -1.5}, "O 2p": {"electrons_per_atom": 4.7, "centre_eV": -3.04, "lower_mark_eV": -6.7, "upper_mark_eV": -0.7}, "N 2p": {"electrons_per_atom": 4.0, "centre_eV": -5.46, "lower_mark_eV": -10.7, "upper_mark_eV": -0.8}, "H 1s": {"electrons_per_atom": 0.6, "centre_eV": -7.04, "lower_mark_eV": -10.7, "upper_mark_eV": -4.4}, "Br 4p": {"electrons_per_atom": 5.7, "centre_eV": -0.92, "lower_mark_eV": -2.2, "upper_mark_eV": -0.4}}, "shares_within_0.3_eV_of_the_valence_band_top_percent": {"C 2p": 38, "N 2p": 31, "Br 4p": 18, "O 2p": 12, "the rest": 1}, "shares_within_0.3_eV_of_the_conduction_band_bottom_percent": {"C 2p": 63, "N 2p": 30, "Br 4p": 1, "the rest": 6}, "shares_of_the_highest_filled_state_percent": {"C 2p": 38, "N 2p": 34, "O 2p": 15, "Br 4p": 11, "the rest": 1}, "shares_of_the_lowest_empty_state_percent": {"C 2p": 66, "N 2p": 25, "O 2p": 1, "Br 4p": 1, "the rest": 7}}, "ground_state": {"method": "r²SCAN+rVV10", "program": "our DFT code", "energy_above_hull_meV_per_atom": 99, "magnetic_order": "none"}, "notes_on_the_results": {"notes": ["What a shell has below the lowest energy that is counted, as in the 2s bands of N, O and F, is left out, so its count can be short. That limit may run through a band here, so the marks and centres of C 2p, N 2p and H 1s may depend on it."]}, "run_times": {"this_property": ["Our DFT code, r²SCAN+rVV10 single point with density of states (58 atoms, 48 k-points, 280-point k-mesh for the density of states): 2.0 min on 16 vCPUs (AMD EPYC)."]}}